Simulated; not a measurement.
{"formula": "MgCd7Te8", "space_group": "F-43m", "property": "barrier to an atom's migration", "of": {"atom": "Te", "mechanism": "interstitial", "path": "the easiest"}, "method": {"name": "r²SCAN+rVV10 in a supercell, on paths from nudged elastic bands in the learned potential PET-MAD", "program": "The DFT code, with UPET 0.3.1 and ASE 3.30 for the paths", "known_error": "For insulators' own interstitials we have compared only four barriers with measurements, and plain r²SCAN was 0.2 to 0.4 eV too low for F in three fluorites, and 0.06 for Ag in AgBr."}, "notes": ["The barrier is the least energy, above the lowest form of one isolated interstitial, at which the hops that were found join into an endless path. The energy to make the interstitial, its binding to other defects, and zero-point motion are left out.", "The supercell has 64 atoms and repeats every 13.0 Å, with the crystal's lattice held. The supercell is neutral, but its interstitial may pass charge to the crystal's bands, and a real one may be charged.", "For such a defect a potential can be much farther from DFT than for a simple ion in a salt.", "An element's sites are numbered in the order in which the structure lists them.", "Fixed settings of the search for hops, unless a run says otherwise: BFGS relaxes the defect's forms to 0.015 eV/Å or for 150 steps, whichever comes first. A band starts with 5 to 9 images between its ends, and has springs of 1 eV/Å² and the improved tangent. FIRE moves it to 0.3 eV/Å or for 25 steps, and then, with its top image climbing and looser limits for the others, to 0.04 eV/Å or for 80 steps. A band that passes a resting place is split there. A top image that hasn't settled is then moved on its own, by BFGS. A hop is given up if its ends relax to other places, if over 0.12 eV/Å is left on its top image, or if an atom jumps over 2.2 Å between images. In a larger cell BFGS relaxes each form and saddle to 0.01 eV/Å or for 110 steps, with a saddle kept from moving along its band. Any band still running 120 minutes into the search is stopped, and so is any relaxation at 180 minutes.", "Fixed settings of DFT's correction of a hop: it takes up to 10 quasi-Newton steps, which start from the potential's force constants and move no atom over 0.2 Å. They end once the next is predicted to change the energy by under 0.02 eV, or 0.06 after the last that is allowed, and that change is added. A saddle whose first forces reach 0.15 eV/Å (rms) is also tested by a step off it, if any step is left.", "The values leave out spin–orbit coupling.", "The remaining notes are on the crystal's structure and ground state.", "The gap in r²SCAN+rVV10 is typically 20 to 30% too narrow, by our tests.", "With spin–orbit coupling a gap in r²SCAN+rVV10 is usually too narrow, so it needn't be nearer the real one than the gap without."], "caution": "Some of these results are doubtful; see the notes after them.", "values": {"barrier_eV": 0.26, "path_crosses_the_crystal": "along ⟨110⟩, or along a like direction in a separate row", "hops_calculated_in_DFT": [{"between": "form A and form D", "atoms_move_by_Å": [1.8, 1.46, 1.44], "saddle_above_the_lowest_form_eV": 0.26}, {"between": "form C and form C", "atoms_move_by_Å": [1.78, 1.45, 1.45], "saddle_above_the_lowest_form_eV": 0.31}, {"between": "form C and form C", "atoms_move_by_Å": [1.84, 1.48, 1.48], "saddle_above_the_lowest_form_eV": 0.33}, {"between": "form B and form B", "atoms_move_by_Å": [2.02, 1.53, 1.53], "saddle_above_the_lowest_form_eV": 0.55}, {"between": "form B and form B", "atoms_move_by_Å": [1.6, 1.4, 1.4], "saddle_above_the_lowest_form_eV": 0.64}], "energy_above_the_lowest_form_eV": {"form A": 0.0, "form C": 0.22, "form D": 0.23, "form B": 0.37}, "neighbours_of_the_atom_that_moves_farthest": {"at_the_limiting_saddle": "1 Cd at 2.67 Å, 2 more Cd at 3.49 Å and 1 Mg at 3.59 Å", "nearest_other_atom_there": "Te at 2.88 Å", "nearest_Cd_there_had_they_not_moved": "1.97 Å"}, "by_the_learned_potential_alone": {"barrier_without_size_correction_eV": 0.31, "energies_along_the_limiting_hop_without_size_correction_eV": [0.0, 0.1, 0.22, 0.3, 0.31, 0.26, 0.2], "limiting_hop_bows_by_Å": 0.2}}, "structure": {"cell": {"a": 13.013}, "sites": [["Mg", "4a", 0, 0, 0], ["Cd", "4b", 0.5, 0.5, 0.5], ["Cd", "24g", 0.0007, 0.25, 0.25], ["Te", "16e", 0.1236, 0.1236, 0.1236], ["Te", "16e", 0.625, 0.625, 0.625]], "relaxed_in": "r²SCAN+rVV10", "starting_structure": "an ordered model of a disordered alloy, made by putting other elements into a structure from the Materials Project or the Crystallography Open Database and relaxing it with the learned potential PET-OMat"}, "ground_state": {"method": "r²SCAN+rVV10", "program": "dft", "energy_above_hull_meV_per_atom": 1, "magnetic_order": "none"}, "notes_on_the_results": {"notes": ["The potential's own values, the hops' lengths and the neighbours at the saddle come from structures that the learned potential PET-MAD relaxed and DFT didn't. The potential was trained on r²SCAN.", "As the potential relaxes it in this supercell, without DFT, the interstitial can rest in several forms. Form A is a pair of Te atoms 2.79 Å apart, in place of one on a site of Te1. Form B, which is 0.14 eV higher, is a pair of Te atoms 2.79 Å apart, in place of one on a site of Te1. Form C, which is 0.19 eV higher, is a pair of Te atoms 2.79 Å apart, in place of one on a site of Te2. Form D, which is 0.20 eV higher, is a pair of Te atoms 2.79 Å apart, in place of one on a site of Te2.", "For the lowest interstitial, the limiting saddle, the other forms and the other saddles, DFT's energy is that of a structure which the potential relaxed and DFT didn't, since DFT's forces on it were already small.", "The barrier isn't corrected for the strain between the defect and its periodic copies, which is often worth 0.1 eV. The potential's correction, from a cell of 256 atoms (22.5 Å), wasn't applied, since the potential is too far from r²SCAN+rVV10 here.", "The interstitial and the saddle were both started with a spin, and ended with none.", "On the potential's interstitial and saddle, r²SCAN+rVV10 found forces of 0.05 eV/Å (rms), so small that the energy to be gained by relaxing was only estimated.", "By the potential alone, on structures that it relaxed and with its size corrections, joining hops into one network in the (−1 1 1) plane takes 0.02 eV more than its own easiest path.", "Joining hops into one network in all three directions takes 0.53 eV, by a calculation that rests partly on structures which only the potential relaxed.", "In the supercell the potential has 0.31 eV for the saddle that limits its own easiest path, and on the same structures, with no atom moved, a second potential, PET-OMat, has 0.26 eV.", "The search follows a limited number of forms and hops, and can miss a lower path. Of 40 candidate hops, 21 were followed to a saddle, and 10 of those proved to be several hops in a row.", "The remaining notes are on the crystal's structure and ground state.", "The ground state's band edges weren't searched for again with spin–orbit coupling, so its gap with that may be too wide."]}, "run_times": {"this_property": ["The learned potential PET-MAD, relaxations and nudged elastic bands for an interstitial's hops (65 atoms, at least 21 paths, minima and saddles relaxed again with 257 atoms): 25 min on 16 vCPUs (Intel Xeon).", "The learned potential PET-MAD, finite-difference Hessian to precondition DFT's steps, 9 runs (65 atoms): 38 to 68 s each on 4 vCPUs, summing to 8.4 min.", "r²SCAN+rVV10 single point, 9 runs (65 atoms, 1 k-point, spin-polarised): 32 to 44 s each on 16 vCPUs (AMD EPYC), summing to 5.9 min.", "Together these used 8.8 vCPU-hours."]}}